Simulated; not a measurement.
{"series": "Cl on C's site in 4H-SiC, at each charge, as a scatterer of heat", "what_changes": "the charge", "about": "These values are gathered from the members' own records, and the series may have further members that aren't given here. A pair of members is compared in the methods that have both. The methods disagree on it if two put it in opposite orders, each by more than any stated margin, and it's otherwise too close to tell if one is within that margin. Signs are counted likewise. A percentage is null where the mean size is within the margin. Agreement between methods doesn't show that they're right.", "quantities": [{"quantity": "the thermal resistivity that 1e20 defects per cm³ add at 300 K, in m K/kW", "methods_and_checks": ["Each value is from VASP's force constants in that method, our T-matrix for one defect, and phono3py's Boltzmann equation, with our own sum over the three lowest branches. HSE06 and PBEsol take part of their force constants from r²SCAN, so the three aren't independent. Scattering by free carriers is left out, and for dopants that give them the measured added resistivity is typically four times r²SCAN's. For other impurities r²SCAN's is typically off by a factor of 1.6, either way. Both missed our pass mark of 1.5. Defects nearly always lower the conductivity, so the tally of signs says little here."], "members": [{"member": "a charge of +3", "note": "It's at 2b (0.3333, 0.6667, 0.4381).", "r²SCAN": 2.25, "HSE06": 2.24, "PBEsol": 2.49}, {"member": "a charge of 0", "note": "It's at 2b (0.3333, 0.6667, 0.4381).", "r²SCAN": 2.47, "HSE06": 2.44, "PBEsol": 3.13}, {"member": "a charge of −1", "note": "It's at 2b (0.3333, 0.6667, 0.4381).", "r²SCAN": 2.54, "HSE06": 2.5, "PBEsol": 3.2}], "agreement": {"all methods": {"on_each_member's_sign": {"agree": 3, "disagree": 0}, "on_each_pair's_order": {"agree": 3, "disagree": 0}}, "HSE06 against r²SCAN": {"on_each_member's_sign": {"agree": 3, "disagree": 0}, "on_each_pair's_order": {"agree": 3, "disagree": 0}, "mean_difference": -0.0267, "mean_absolute_difference_as_percent_of_the_mean_size": 1.1, "mean_absolute_difference_in_changes_between_members_as_percent_of_their_mean_size": 10.3}, "PBEsol against r²SCAN": {"on_each_member's_sign": {"agree": 3, "disagree": 0}, "on_each_pair's_order": {"agree": 3, "disagree": 0}, "mean_difference": 0.52, "mean_absolute_difference_as_percent_of_the_mean_size": 21.5, "mean_absolute_difference_in_changes_between_members_as_percent_of_their_mean_size": 144.8}}}, {"quantity": "the fall in the conductivity, as a mean over directions, at 300 K with 1e20 defects per cm³, in per cent", "methods_and_checks": ["Each value is from VASP's force constants in that method, our T-matrix for one defect, and phono3py's Boltzmann equation, with our own sum over the three lowest branches. HSE06 and PBEsol take part of their force constants from r²SCAN, so the three aren't independent. Scattering by free carriers is left out, and for dopants that give them the measured added resistivity is typically four times r²SCAN's. For other impurities r²SCAN's is typically off by a factor of 1.6, either way. Both missed our pass mark of 1.5. Defects nearly always lower the conductivity, so the tally of signs says little here."], "members": [{"member": "a charge of +3", "note": "It's at 2b (0.3333, 0.6667, 0.4381).", "r²SCAN": 48.1, "HSE06": 50.4, "PBEsol": 50.8}, {"member": "a charge of 0", "note": "It's at 2b (0.3333, 0.6667, 0.4381).", "r²SCAN": 50.4, "HSE06": 52.5, "PBEsol": 56.4}, {"member": "a charge of −1", "note": "It's at 2b (0.3333, 0.6667, 0.4381).", "r²SCAN": 51.1, "HSE06": 53.2, "PBEsol": 57.0}], "agreement": {"margin": 1.0, "all methods": {"on_each_member's_sign": {"agree": 3, "disagree": 0}, "on_each_pair's_order": {"agree": 2, "disagree": 0, "too_close_to_tell": 1}}, "HSE06 against r²SCAN": {"on_each_member's_sign": {"agree": 3, "disagree": 0}, "on_each_pair's_order": {"agree": 2, "disagree": 0, "too_close_to_tell": 1}, "mean_difference": 2.17, "mean_absolute_difference_as_percent_of_the_mean_size": 4.3, "mean_absolute_difference_in_changes_between_members_as_percent_of_their_mean_size": 6.7}, "PBEsol against r²SCAN": {"on_each_member's_sign": {"agree": 3, "disagree": 0}, "on_each_pair's_order": {"agree": 2, "disagree": 0, "too_close_to_tell": 1}, "mean_difference": 4.87, "mean_absolute_difference_as_percent_of_the_mean_size": 9.8, "mean_absolute_difference_in_changes_between_members_as_percent_of_their_mean_size": 110.0}}}, {"quantity": "the guest's mean stiffness against being moved alone, as a change in per cent from that of the atom that it replaces", "methods_and_checks": ["Each value is from VASP's force constants in that method, our T-matrix for one defect, and phono3py's Boltzmann equation, with our own sum over the three lowest branches. HSE06 and PBEsol take part of their force constants from r²SCAN, so the three aren't independent. Scattering by free carriers is left out, and for dopants that give them the measured added resistivity is typically four times r²SCAN's. For other impurities r²SCAN's is typically off by a factor of 1.6, either way. Both missed our pass mark of 1.5."], "members": [{"member": "a charge of +3", "note": "It's at 2b (0.3333, 0.6667, 0.4381).", "r²SCAN": -57.0, "HSE06": -57.0, "PBEsol": -58.0}, {"member": "a charge of 0", "note": "It's at 2b (0.3333, 0.6667, 0.4381).", "r²SCAN": -60.0, "HSE06": -60.0, "PBEsol": -62.0}, {"member": "a charge of −1", "note": "It's at 2b (0.3333, 0.6667, 0.4381).", "r²SCAN": -58.0, "HSE06": -58.0, "PBEsol": -61.0}], "agreement": {"margin": 2.0, "all methods": {"on_each_member's_sign": {"agree": 3, "disagree": 0}, "on_each_pair's_order": {"agree": 1, "disagree": 0, "too_close_to_tell": 2}}, "HSE06 against r²SCAN": {"on_each_member's_sign": {"agree": 3, "disagree": 0}, "on_each_pair's_order": {"agree": 1, "disagree": 0, "too_close_to_tell": 2}, "mean_difference": 0.0, "mean_absolute_difference_as_percent_of_the_mean_size": 0.0, "mean_absolute_difference_in_changes_between_members_as_percent_of_their_mean_size": null}, "PBEsol against r²SCAN": {"on_each_member's_sign": {"agree": 3, "disagree": 0}, "on_each_pair's_order": {"agree": 1, "disagree": 0, "too_close_to_tell": 2}, "mean_difference": -2.0, "mean_absolute_difference_as_percent_of_the_mean_size": 3.4, "mean_absolute_difference_in_changes_between_members_as_percent_of_their_mean_size": null}}}]}